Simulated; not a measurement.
{"formula": "InSb2Se4Br", "space_group": "C2/m", "property": "an insulator's quasiparticle gap, as photoemission measures it", "method": {"name": "G₀W₀, starting from the crystal as relaxed in r²SCAN+rVV10", "program": "dft", "settings": {"start": "HSE06"}, "as_run": ["G₀W₀ from HSE06, by the DFT code, on the structure that r²SCAN+rVV10 relaxed in the DFT code, with the screening's full dependence on frequency and without spin–orbit coupling or phonons."], "by_quantity": ["band gap, least direct gap: G₀W₀ from HSE06"], "in_general": "One step of many-body perturbation theory corrects a starting functional's band edges for screened exchange and correlation. Excitons, phonons and spin–orbit coupling, which usually lower absorption edges, are left out. Started from r²SCAN it averaged 0.1 eV above 24 simple solids' measured gaps, and started from HSE06 0.3, scattering by 0.2. From r²SCAN, shallow filled d levels left gaps too narrow, by 1.4 eV in CuCl and 0.5 in ZnO, probably partly because our basis is incomplete. The DFT code calculates the quasiparticle levels. Our own scripts extrapolate them in plane waves and k-points, interpolate the corrections onto the crystal's denser bands, and for heavy atoms may estimate spin–orbit coupling from its effect in r²SCAN."}, "notes": ["G₀W₀ from HSE06, by the DFT code, on the structure that r²SCAN+rVV10 relaxed in the DFT code, with the screening's full dependence on frequency and without spin–orbit coupling or phonons."], "caution": "Some of these results are doubtful; see the notes after them.", "values": {"band_gap_by_G₀W₀_from_HSE06_in_eV": 1.84, "least_direct_gap_by_G₀W₀_from_HSE06_in_eV": 1.93, "excess_of_the_least_direct_gap_over_the_band_gap_by_G₀W₀_from_HSE06_in_eV": 0.09}, "structure": {"cell": {"a": 20.929, "b": 4.005, "c": 12.056, "beta": 118.65}, "sites": [["In", "4i", 0.1636, 0, 0.4394], ["Sb", "4i", 0.2038, 0, 0.0933], ["Sb", "4i", 0.4523, 0, 0.2222], ["Se", "4i", 0.0381, 0, 0.2162], ["Se", "4i", 0.1798, 0, 0.8594], ["Se", "4i", 0.2877, 0, 0.6556], ["Se", "4i", 0.4015, 0, 0.9768], ["Br", "4i", 0.395, 0, 0.4669]], "relaxed_in": "r²SCAN+rVV10", "starting_structure": "a measured one from the Crystallography Open Database"}, "notes_on_the_results": {"notes": ["Band gap by G₀W₀: 1.84 eV, indirect, from a point near k = (0.5, 0, 0.11) to a point near k = (0.67, 0, −0.5). At their nearest, the two edges' k-points lie 0.26 Å⁻¹ apart. The least direct gap is 1.93 eV, at a point near k = (0.52, 0, 0.04). Here k is in the reciprocal axes of the conventional cell.", "In HSE06, G₀W₀'s two edge states lie 1.60 eV apart. With bare exact exchange in place of HSE06's exchange and correlation they would lie 6.1 eV apart, so screening takes back 4.3 eV. The quasiparticles' weights Z are 0.77 at the top and 0.79 at the bottom.", "Convergence: 15 k-points, with the screening and the empty bands cut off at 100 eV, give an unconverged 1.75 eV. Extrapolating the mesh, from 3 and 15 points, changes that by −0.03 eV. Extrapolating the basis, by runs with harder PAW files and cutoffs of up to 260 eV on a coarser mesh, from r²SCAN, and by a remainder that is fitted to higher cutoffs in small cells, changes it by +0.12 eV. An edge lies between the mesh's points, where the correction is interpolated. The numerical error is about ±0.07 eV, mostly from the basis.", "Spin–orbit coupling narrows r²SCAN's gap by 0.07 eV."], "on_the_method": {"caveats": ["An edge lies between the mesh's points, where the correction is interpolated. The numerical error is about ±0.07 eV, mostly from the basis."], "uncertainty_of_the_calculation": {"band gap": "0.07 eV"}}}, "run_times": {"this_calculation": ["G₀W₀@HSE06 quasiparticle energies with their ground state (16 atoms, 3 k-points, 1,121 bands, 100 eV screening cutoff): 91 s on 4 vCPUs (Intel Xeon).", "G₀W₀@HSE06 quasiparticle energies with their ground state (16 atoms, 15 k-points, 1,121 bands, 100 eV screening cutoff): 92 s on 60 vCPUs (AMD EPYC).", "G₀W₀@r²SCAN quasiparticle energies with their ground state, 2 runs (16 atoms, 3 k-points): 18 s (1,121 bands, 100 eV screening cutoff) and 71 s (1,227 bands, 105 eV screening cutoff) on 4 vCPUs.", "G₀W₀@r²SCAN quasiparticle energies with their ground state (16 atoms, 3 k-points, 2,278 bands, 165 eV screening cutoff): 56 s on 16 vCPUs (Intel Xeon).", "G₀W₀@r²SCAN quasiparticle energies with their ground state (16 atoms, 3 k-points, 4,365 bands, 260 eV screening cutoff): 1.7 min on 60 vCPUs (AMD EPYC).", "r²SCAN+rVV10 single point with band energies (16 atoms, 24 k-points, bands at 3 k-points): 15 s on 4 vCPUs (Intel Xeon).", "r²SCAN single point (16 atoms, 24 k-points): 8 s on 4 vCPUs (AMD EPYC).", "r²SCAN single point (16 atoms, 81 k-points): 7 s on 16 vCPUs (AMD EPYC).", "r²SCAN single point with band energies, 2 runs (16 atoms, 24 k-points): 10 s (bands at 65 k-points) and 12 s (bands at 33 k-points) on 16 vCPUs.", "r²SCAN single point with band energies (16 atoms, 24 k-points, bands at 3 k-points): 15 s on 4 vCPUs (Intel Xeon).", "r²SCAN+SOC single point with band energies (16 atoms, 24 k-points, with a search for the band edges over many further k-points): 31 s on 16 vCPUs (AMD EPYC).", "Together these used 4.0 vCPU-hours."]}}